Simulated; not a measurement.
{"formula": "Ba2CrO5", "space_group": "C2/m", "property": "elastic stiffness", "method": {"name": "r²SCAN, from the stresses under strains of about 1% with the atoms relaxed, at 0 K", "program": "dft", "known_error": "In our tests of r²SCAN on semiconductors and insulators without moments, the bulk modulus was typically 6% from the measured one (167 crystals), and the shear modulus 4%, mostly too high (57)."}, "notes": ["The constants are the independent ones, in Voigt's notation, with x along a and y in the plane of a and b.", "The remaining notes are on the crystal's structure and ground state.", "The gap in r²SCAN is typically 20 to 30% too narrow, by our tests."], "structure": {"cell": {"a": 14.453, "b": 5.946, "c": 7.532, "beta": 116.21}, "sites": [["Ba", "4i", 0.0142, 0, 0.2659], ["Ba", "4i", 0.3477, 0, 0.8836], ["Cr", "4i", 0.3315, 0, 0.3524], ["O", "4g", 0, 0.2473, 0], ["O", "4i", 0.2156, 0, 0.3413], ["O", "4i", 0.4156, 0, 0.5848], ["O", "8j", 0.1552, 0.2732, 0.7614]], "relaxed_in": "r²SCAN", "starting_structure": "a calculated one from the Open Quantum Materials Database"}, "values": {"bulk_modulus_GPa": null, "shear_modulus_GPa": null, "young_modulus_GPa": null, "poisson_ratio": null, "elastically_stable": false, "elastic_constants_GPa": {"C11": 72.2, "C12": 37.0, "C13": 12.3, "C22": 71.7, "C23": 15.9, "C33": 44.3, "C44": -2.1, "C55": 21.4, "C66": 17.8, "C15": 5.6, "C25": 2.6, "C35": -12.6, "C46": -1.4}, "density_g_per_cm3": 4.65}, "ground_state": {"method": "r²SCAN", "program": "dft", "energy_above_hull_meV_per_atom": 8, "magnetic_order": "none"}, "notes_on_the_results": {"notes": ["The crystal is mechanically unstable, and has no moduli: a strain in the proportions ε₄ = 1, ε₆ = 0.1 lowers its energy."]}, "run_times": {"this_property": ["r²SCAN relaxation in a fixed cell for the elastic constants, 9 runs (16 atoms, 72 k-points): from 10 s (3 steps) to 30 s (6 steps) on 16 vCPUs (AMD EPYC), summing to 3.2 min."]}}